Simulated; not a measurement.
{"formula": "SrMnN2", "space_group": "P2_1/c", "property": "dielectric response", "method": {"name": "r²SCAN+U (U = 1.7 eV on Mn) finite displacements for the vibrations and the Born charges, by forces and Berry phases, and HSE06 perturbation theory for the electronic permittivity, at 0 K, in its magnetic order", "program": "dft", "known_error": "In our tests of this method on magnetic insulators in which HSE06 gave a value, most of them with a U, the electronic permittivity was typically 5% from the measured one (12 crystals, whose mean errors reached 10%), and the static one typically 7% (15, many measured at room temperature, whose mean errors reached 21%)."}, "notes": ["Perturbation theory here doesn't take r²SCAN with spin, so the electronic permittivity is HSE06's, on the same structure.", "The indices and the reflectance, at normal incidence, hold well below the gap and above the vibrations, and the polarisability is by Clausius and Mossotti's relation. A single permittivity is a mean over directions, and the single index and the reflectance follow from the mean electronic permittivity. The principal indices are listed lowest first, and the birefringence is their spread.", "Tensors have x along a and y in the plane of a and b, and a Born tensor is that of the atom at its site's listed position, with a row for each direction of the field. An element's sites are numbered in the structure's order.", "The listed frequencies are harmonic, at Γ and transverse, with each degenerate set given once. Stability away from Γ wasn't calculated.", "The remaining notes are on the crystal's structure and ground state.", "r²SCAN can choose the wrong magnetic order, or give one to a crystal that really has none."], "caution": "Some of these results are doubtful; see the notes after them.", "values": {"static_permittivity": 20.1, "electronic_permittivity": 9.43, "ionic_permittivity": 10.7, "refractive_index": 3.07, "principal_refractive_indices": [2.472, 3.162, 3.491], "birefringence": 1.019, "reflectance_below_the_gap": 0.259, "electronic_polarisability_Å3_per_formula_unit": 10.4, "static_permittivity_tensor": [[19.2, 0, -3.7], [0, 22.8, 0], [-3.7, 0, 18.4]], "electronic_permittivity_tensor": [[7.62, 0, -2.63], [0, 10.0, 0], [-2.63, 0, 10.7]], "born_charges_e": [{"site": "Sr", "mean": 2.63, "tensor": [[2.99, -0.34, 0.22], [-0.08, 2.78, 0.04], [-0.11, 0.2, 2.12]]}, {"site": "Mn", "mean": 2.0, "tensor": [[2.07, -1.68, -0.02], [-0.33, 2.67, 0.24], [-1.53, 2.0, 1.26]]}, {"site": "N1", "mean": -2.87, "tensor": [[-2.47, -0.02, -0.22], [-0.82, -4.52, -0.53], [-0.03, 0.47, -1.61]]}, {"site": "N2", "mean": -1.76, "tensor": [[-2.58, -0.97, 0.03], [-0.18, -0.93, -0.88], [1.67, 0.88, -1.78]]}], "infrared_active_frequencies_cm-1": [89, 102, 108, 122, 127, 150, 176, 195, 219, 267, 314, 350, 367, 475, 477, 501, 558, 604, 628, 660, 676], "permittivity_that_each_adds": [0.36, 0.36, 0.7, 1.33, 1.52, 2.09, 0.4, 0.04, 0.21, 0.08, 0.0, 0.71, 0.03, 0.11, 1.09, 0.26, 0.27, 0.09, 0.66, 0.31, 0.07], "other_optical_frequencies_cm-1": [91, 113, 116, 122, 127, 142, 152, 179, 188, 204, 233, 277, 283, 293, 323, 355, 431, 431, 513, 516, 582, 643, 653, 674], "highest_polar_longitudinal_frequency_cm-1": 711}, "structure": {"cell": {"a": 6.028, "b": 7.492, "c": 5.522, "beta": 112.24}, "sites": [["Sr", "4e", 0.1597, 0.081, 0.3262], ["Mn", "4e", 0.3835, 0.6407, 0.4317], ["N", "4e", 0.2875, 0.0915, 0.9218], ["N", "4e", 0.2475, 0.712, 0.0885]], "relaxed_in": "r²SCAN", "starting_structure": "a calculated one from the Materials Project"}, "ground_state": {"method": "r²SCAN", "program": "dft", "energy_above_hull_meV_per_atom": 31, "magnetic_order": "antiferromagnetic"}, "notes_on_the_results": {"notes": ["In r²SCAN the gap is under 0.3 eV, so the crystal was relaxed again in r²SCAN+U, with a U of 1.7 eV on Mn. These results are for that crystal, and the structure that is given is the one from which it began. The new cell is 1.9% larger, and its gap on the k-mesh is 0.41 eV.", "Of the 10.7 that the ions add to the mean permittivity, 2.09 comes from the vibration at 150 cm⁻¹ (kinetic energy 40% Sr, 35% Mn and 26% N), 1.52 from that at 127 cm⁻¹ (46% Sr, 34% Mn and 20% N) and 1.33 from that at 122 cm⁻¹ (47% Sr, 26% N and 26% Mn). The lowest vibration that adds 0.1 or more is at 89 cm⁻¹ (65% Sr, 17% N and 17% Mn), and adds 0.36. The polar vibrations' mean frequency, weighted by what each adds and taken over inverse squares, is 154 cm⁻¹.", "The lowest optical vibration's kinetic energy is 65% Sr, 17% N and 17% Mn, and the highest one's 83% N and 17% Mn.", "Where the gap without exact exchange is narrow or closed, as it is here, HSE06's electronic permittivity can be far off.", "The structure's symmetry forbids piezoelectricity.", "For comparison, the crystal was relaxed again and calculated wholly in PBEsol, with a U of 3.9 eV on Mn. Against the new cell's, its volume there is 1.7% smaller. Its gap on the k-mesh is then 0.41 eV. That gives a mean electronic permittivity of 14.60 and a static one of 25.4, with the lowest vibration at 88 cm⁻¹. That relaxation, and any run in PBEsol with phonons or Berry phases, count in this record's times, but not in its values.", "The remaining notes are on the crystal's structure and ground state.", "Calculated moments can open a gap as narrow as this crystal's in one that is really a metal, as r²SCAN's do in TaSe₂, though a real gap may also be wider."]}, "run_times": {"this_property": ["r²SCAN+U single point, 9 runs (16 atoms, spin-polarised): from 11 s (24 k-points, light settings) to 26 s (40 k-points) on 4 vCPUs (AMD EPYC), summing to 3.0 min.", "r²SCAN+U single point, 2 runs (16 atoms, spin-polarised): 29 s (168 k-points) and 30 s (192 k-points) on 16 vCPUs (AMD EPYC).", "r²SCAN+U search for the lowest filling of the orbitals, 2 runs (16 atoms, 12 k-points, spin-polarised, light settings): 21 to 22 s each on 4 vCPUs (AMD EPYC).", "r²SCAN+U relaxation (16 atoms, 80 k-points, spin-polarised, 9 steps): 38 s on 16 vCPUs (AMD EPYC).", "r²SCAN+U single point with band energies, 2 runs (16 atoms, 168 k-points, spin-polarised): 22 s (bands at 21 k-points) and 57 s (bands at 173 k-points) on 16 vCPUs (AMD EPYC).", "r²SCAN+U finite-difference Γ-point phonons with their ground state (16 atoms, 168 k-points, spin-polarised): 14 min on 16 vCPUs (AMD EPYC).", "r²SCAN+U single point with Berry-phase polarisation, 25 runs (16 atoms, 210 k-points, spin-polarised): 33 to 53 s each on 16 vCPUs, summing to 17 min.", "HSE06 single point (16 atoms, 40 k-points, spin-polarised): 4.7 min on 16 vCPUs (AMD EPYC).", "HSE06 DFPT permittivity and Born charges with their ground state (16 atoms, 40 k-points, further k-points of its own for the field's response, spin-polarised): 8.2 min on 32 vCPUs (AMD EPYC).", "PBEsol+U single point, 8 runs (16 atoms, spin-polarised): from 12 s (24 k-points, light settings) to 33 s (40 k-points) on 4 vCPUs (AMD EPYC), summing to 2.5 min.", "PBEsol+U single point, 2 runs (16 atoms, spin-polarised): 19 s (192 k-points) and 22 s (180 k-points) on 16 vCPUs (AMD EPYC).", "PBEsol+U search for the lowest filling of the orbitals, 2 runs (16 atoms, 12 k-points, spin-polarised, light settings): 12 to 13 s each on 4 vCPUs (AMD EPYC).", "PBEsol+U relaxation (16 atoms, 90 k-points, spin-polarised, 9 steps): 34 s on 16 vCPUs (AMD EPYC).", "PBEsol+U single point with band energies, 3 runs (16 atoms, 180 k-points, spin-polarised): from 23 s (bands at 27 k-points) to 49 s (bands at 199 k-points) on 16 vCPUs (AMD EPYC), summing to 99 s.", "PBEsol+U DFPT Γ-point phonons, permittivity and Born charges with their ground state (16 atoms, 180 k-points, further k-points of its own for the field's response, spin-polarised): 7.0 min on 16 vCPUs (AMD EPYC).", "Together these used 18 vCPU-hours."]}}